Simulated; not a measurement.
{"formula": "LaRhIr2Ga4", "space_group": "R-3m", "property": "optical response and colour of a metal", "method": {"name": "r²SCAN", "program": "dft", "known_error": "In our tests on 21 metals, its reflectance near 633 nm missed the measured one by 4 percentage points in the median, but by 19 to 28 in copper, TiN and AuAl₂, and in an earlier test by 38 in VN."}, "notes": ["The spectrum is that of independent particles, without local fields or spin–orbit coupling. The free electrons' damping isn't calculated, but taken as 0.1 eV. The transitions between bands are smeared by 0.1 eV, and their lifetimes, which would smooth peaks and dips, are left out.", "A reflectance is a flat surface's at normal incidence, and the colour is that of its mirror reflection in daylight. They and ε are means over polarisations. The film is free-standing and has that mean ε, and the sunlight is AM1.5G. The sphere is far smaller than the wavelength, and a value for a range is a mean over photon energy.", "r²SCAN misplaces the f levels of La, so the transitions from or to them are unreliable.", "The lowest plasmon is taken as the first energy at which ε₁ rises through zero with an ε₂ under 2, or under 5 if that zero is sharp. The strongest peak of energy loss can lie far higher. Over 8 eV ε₁ often grazes zero, so the plasmon can be many eV wide, and another zero could have counted. Its energy hasn't been tested against measurement."], "values": {"unscreened_plasma_energy_of_free_electrons_eV": 4.26, "least_unscreened_plasma_energy_over_polarisations_eV": 2.35, "polarisation_of_plasmon_and_onset": "across c", "lowest_plasmon_eV": 16.48, "interband_onset_eV": null, "reflectance_percent": {"450 nm": 48, "550 nm": 49, "633 nm": 50, "650 nm": 50}, "permittivity_at_633_nm": {"ε1": 0.57, "ε2": 16}, "interband_ε2": {"0.5 eV": 41, "0.75 eV": 32, "1 eV": 27, "1.25 eV": 30, "1.5 eV": 22, "2 eV": 16, "3 eV": 12, "5 eV": 6.7}, "colour_CIELAB": {"L*": 76, "a*": -1, "b*": 1, "C*": 2}, "sunlight_absorbed_by_an_opaque_piece_percent": 44, "daylight_through_a_10_nm_film_percent": 27, "width_of_hyperbolic_range_eV": 0.0, "absorption_of_a_small_sphere_in_water_um2_per_um3": {"400 to 700 nm": 17, "700 to 1350 nm": 5.7}, "mean_interband_ε2_from_800_to_2500_nm": 30}, "structure": {"cell": {"a": 4.235, "c": 26.77}, "sites": [["La", "3a", 0, 0, 0], ["Rh", "3b", 0, 0, 0.5], ["Ir", "6c", 0, 0, 0.2315], ["Ga", "6c", 0, 0, 0.1324], ["Ga", "6c", 0, 0, 0.4051]], "relaxed_in": "r²SCAN", "starting_structure": "a calculated one from the Alexandria database"}, "ground_state": {"method": "r²SCAN", "program": "dft", "energy_above_hull_meV_per_atom": 69, "magnetic_order": "none"}, "notes_on_the_results": {"notes": ["The free electrons' plasma energy is 4.26 eV (4.9 across c and 2.4 along c). The plasmon is given for light polarised across c, where the crystal conducts best. That polarisation's ε₁ first rises through zero at 2.08 eV, but with an ε₂ of 17 that is too damped to count as a plasmon. The lowest zero that is sharp, or has little loss, is the plasmon at 16.48 eV.", "For light polarised across c, the ε₂ of the transitions between bands is already over 1 at 0.3 eV, the lowest energy that is looked at, so no onset is given. A clear window, in which it stays under 1 just above the plasmon, is looked for only where the plasmon lies under 5 eV.", "At 633 nm, by axis, ε is −0.85 + 17i across c and 3.4 + 15i along c. Depending on the polarisation, it reflects 52% across c and 45% along c, a contrast of 7 points.", "The absorption of a small sphere of it in water has no strong, clear peak between 0.5 and 5 eV, but rises to 48 μm² per μm³ by 5 eV. The sphere's plasmon needs ε₁ near −3.5 and a small ε₂.", "From 0.68 eV to 2.07 eV, ε₁ is negative for one polarisation and positive for another, and that is the widest of several such stretches. But to count as hyperbolic it has to be larger in size than ε₂ in both, and no such range is 0.05 eV wide. Within that stretch it comes nearest at 0.88 eV, where ε is −14 + 35i across c and 8.3 + 21i along c."]}, "run_times": {"this_property": ["r²SCAN single point with independent-particle optics (8 atoms, 400 k-points, 127 bands, k·p interpolation between the k-points): 63 s on 4 vCPUs (AMD EPYC)."]}}